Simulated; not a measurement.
{"formula": "LaBiO4", "space_group": "C2/c", "property": "effective masses", "method": {"name": "r²SCAN without spin–orbit coupling or phonons, as the bare bands' conductivity masses, averaged over each edge's carriers at 300 K", "program": "The DFT code and BoltzTraP2 26.3.1"}, "notes": ["A carrier's mass is the harmonic mean over directions.", "The distance to the next band is the least at one k-point, among the states within 0.1 eV of the edge.", "Spin–orbit coupling on its heavy atoms can change the masses markedly.", "Coordinates of k are in the reciprocal axes of the conventional cell.", "The remaining notes are on the crystal's structure and ground state.", "The gap in r²SCAN is typically 20 to 30% too narrow, by our tests."], "caution": "Some of these results are doubtful; see the notes after them.", "values": {"electron_mass_mₑ": 0.47, "electron_masses_by_direction_mₑ": {"at 3° from c": 0.37, "along b": 0.52, "at 3° from the normal to the bc plane": 0.55}, "electron_density_of_states_mass_mₑ": 0.45, "effective_density_of_conduction_states_at_300_K_per_cm3": 7.6e+18, "conduction_bottom_at": "Γ", "distance_to_the_next_conduction_band_eV": 1.05, "hole_mass_mₑ": 3.7, "hole_masses_by_direction_mₑ": {"at 2° from the normal to the ab plane": 3.0, "along b": 3.2, "at 2° from a": 6.2}, "hole_density_of_states_mass_mₑ": 5.9, "effective_density_of_valence_states_at_300_K_per_cm3": 3.6e+20, "valence_top_at": "near k = (0.36, 1, −0.38)", "distance_to_the_next_valence_band_eV": 0.01}, "structure": {"cell": {"a": 7.433, "b": 11.573, "c": 5.334, "beta": 128.98}, "sites": [["La", "4e", 0, 0.1389, 0.25], ["Bi", "4e", 0, 0.5952, 0.25], ["O", "8f", 0.1592, 0.2881, 0.6629], ["O", "8f", 0.2305, 0.4706, 0.2214]], "relaxed_in": "r²SCAN", "starting_structure": "a calculated one from the Open Quantum Materials Database"}, "ground_state": {"method": "r²SCAN", "program": "dft", "energy_above_hull_meV_per_atom": 2, "magnetic_order": "none"}, "notes_on_the_results": {"notes": ["The gap of these bands, 1.45 eV, is well under HSE06's with spin–orbit coupling, 2.49, so their edges may be other states than the real ones, or have other shapes."], "on_the_method": {"known_error": "We have no test on bands as narrow as its holes', whose masses depend strongly on the functional, and whose real carriers often hop as small polarons."}}, "run_times": {"this_property": ["r²SCAN single point with band energies, 2 runs (12 atoms, 48 k-points): 7 s (bands at 1 k-point) and 8 s (bands at 92 k-points) on 4 vCPUs.", "r²SCAN single point with band energies, 4 runs (12 atoms, 48 k-points): from 6 s (bands at 264 k-points) to 14 s (bands at 290 k-points) on 16 vCPUs (AMD EPYC), summing to 35 s.", "BoltzTraP2, band interpolation and Boltzmann transport (12 atoms, 6 bands, 606 irreducible k-points): 8 s on 4 vCPUs (Intel Xeon).", "Together these used 11 vCPU-minutes."]}}